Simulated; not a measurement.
{"material": "amorphous Si₅₆Y₃₁B₁₃ oxide", "family": "silicate glasses and oxynitrides", "design": {"base": "Si", "second": "Y", "second_percent": 31, "third": "B", "third_percent": 13, "fourth": null, "fourth_percent": 0, "nitrogen": 0}, "nominal_atomic_percent": {"B": 4.68, "O": 64.03, "Si": 20.14, "Y": 11.15}, "method": "One cell of this glass, which learned potentials quenched from the melt and DFT then relaxed. One cell's values scatter about the glass's. Springs kept the hot anions from pairing. So fast a quench leaves more disorder than a real glass has, and the composition may really crystallise or unmix. VASP then calculated the cells in r²SCAN+rVV10 at one k-point, without spin. A cell counts as relaxed if no force is over 0.15 eV/Å. A learned potential proposes how the ions follow a strain or a field, and directions in which it slides are pinned. That can leave one cell's modulus a fifth too high. The moduli are Voigt's averages, an upper bound. Neighbours are counted within 1.32 times the cation's usual distance to its three nearest anions, and their means are over the cations. The mean bond length averages each kind of bond's median. The formation energy is from the elements' crystals and molecules, whose runs had their own cutoff and k-meshes, with no correction. The electrons' responses are plain r²SCAN's. The spectrum is of independent electrons on a finer mesh, with the empty bands raised by HSE06's shift. Tauc's line is fitted where α is 30,000 to 200,000 per cm, and no gap is given where it ends well below the cells' lowest transitions. The index is at 633 nm, from ε∞ in a finite field, with that spectrum's dispersion.", "check_against_measurements": {"summary": "Against measurements on dense films and bulk glasses of oxides and oxynitrides, this method's mean error, and its root-mean-square error in a change, were: density 1% low and 5% (45 cases); Young's modulus 18% low and 21% (29 cases); index 1% high and 3% (34 cases); dielectric constant κ 3% low and 37% (76 cases); Tauc gap 13% low and 23% (31 cases, and 1 with no value). Over amorphous materials of all sorts, they were 1% high and 2% for 50 bond lengths, and 1% high and 13% for 53 coordination numbers. No formation energy or thermal conductivity was compared.", "properties": {"density": {"bar": "met", "least_change_taken_as_resolved": "12%"}, "Young's modulus": {"bar": "missed, with an error in a change of 21% (23% among films), against a bar of 11% and 64% for predicting no change", "least_change_taken_as_resolved": "26%"}, "refractive index": {"bar": "missed, with an error in a change of 4.1% among films, against a bar of 3.5% and 19% for predicting no change", "least_change_taken_as_resolved": "7%"}, "dielectric constant κ": {"bar": "missed, with an error in a change of 37% (45% among films), against a bar of 15% and 90% for predicting no change", "least_change_taken_as_resolved": "57%"}, "Tauc gap": {"bar": "missed, with an error in a change of 23%, against a bar of 9% and 39% for predicting no change", "least_change_taken_as_resolved": "26%"}, "mean bond length": {"bar": "missed, with an error in a change of 2.7% among films, against a bar of 2% and 22% for predicting no change", "least_change_taken_as_resolved": "4%"}, "mean coordination number": {"bar": "missed, with an error in a change of 13% (15% among films), against a bar of 10% and 69% for predicting no change", "least_change_taken_as_resolved": "17%"}}}, "atoms_in_the_cell": {"B": 5, "O": 64, "Si": 20, "Y": 11}, "density_g_per_cm3": 3.361, "youngs_modulus_gpa": 86.258, "mean_coordination": 4.639, "mean_bond_length_angstrom": 1.901, "formation_energy_ev_per_atom": -3.184, "static_dielectric_constant": 7.889, "refractive_index": 1.671, "tauc_gap_ev": 6.671, "bulk_modulus_gpa": 63.167, "shear_modulus_gpa": 33.896, "electronic_dielectric_constant": 2.747, "hse06_gap_between_levels_at_gamma_ev": 5.937, "failures": [], "structure_from_the_learned_potential": {"cubic_cell_side_angstrom": 10.936, "positions_angstrom": {"B": [[9.072, 3.178, 3.425], [1.929, 9.057, 10.915], [5.206, 4.571, 9.413], [7.068, 8.87, 7.126], [3.901, 7.245, 3.837]], "O": [[8.194, 2.547, 4.287], [10.314, 8.065, 7.814], [9.637, 1.103, 0.239], [5.283, 7.019, 10.076], [10.076, 10.543, 6.837], [8.203, 9.651, 0.067], [6.232, 7.806, 7.523], [0.066, 3.381, 0.114], [10.61, 5.786, 10.259], [3.281, 8.334, 3.165], [7.908, 3.622, 6.849], [10.186, 2.367, 6.073], [4.302, 4.447, 10.412], [1.787, 9.38, 6.409], [0.981, 8.151, 10.386], [2.236, 5.972, 9.942], [0.165, 6.061, 4.693], [5.368, 9.479, 9.274], [0.788, 1.715, 1.841], [6.49, 4.013, 9.607], [4.419, 10.012, 6.4], [10.356, 9.849, 1.359], [9.746, 4.217, 3.996], [0.46, 3.929, 8.434], [4.096, 0.262, 10.837], [3.736, 7.672, 7.971], [4.819, 3.906, 2.965], [10.626, 8.886, 3.789], [2.583, 0.922, 6.378], [2.887, 10.424, 8.569], [2.371, 1.919, 9.626], [10.088, 10.156, 9.42], [7.992, 5.359, 0.458], [6.813, 9.329, 5.83], [3.058, 8.621, 0.561], [4.787, 6.48, 2.87], [7.059, 5.255, 2.868], [8.963, 3.788, 9.551], [9.636, 0.313, 3.754], [5.352, 10.053, 3.896], [8.497, 6.317, 5.202], [4.733, 2.008, 7.539], [1.916, 10.908, 3.452], [9.289, 2.79, 2.152], [4.48, 2.113, 4.898], [2.858, 3.535, 6.534], [6.549, 0.788, 9.91], [1.781, 5.795, 7.033], [7.168, 7.561, 1.493], [1.673, 10.418, 10.788], [4.739, 7.716, 5.025], [7.903, 6.072, 8.754], [4.866, 4.919, 8.129], [2.926, 6.342, 4.383], [8.008, 9.349, 7.925], [5.887, 9.844, 0.979], [1.347, 2.418, 4.346], [1.454, 6.419, 1.428], [7.647, 1.182, 6.302], [9.325, 6.421, 2.619], [5.63, 5.181, 5.162], [5.939, 1.439, 2.831], [3.357, 1.795, 2.512], [8.085, 9.654, 2.685]], "Si": [[2.939, 10.347, 6.954], [5.103, 7.952, 8.794], [3.706, 2.161, 6.318], [10.518, 4.202, 9.736], [1.811, 1.555, 3.077], [10.413, 2.244, 1.092], [5.244, 9.225, 5.259], [5.572, 10.597, 10.411], [4.714, 2.33, 3.294], [0.997, 6.524, 10.831], [9.78, 9.886, 2.895], [8.592, 2.465, 5.944], [7.91, 6.16, 1.833], [9.657, 9.504, 7.96], [7.848, 4.946, 9.839], [2.716, 0.418, 9.91], [9.591, 5.855, 4.162], [5.588, 5.203, 3.555], [7.335, 9.139, 1.309], [9.638, 10.437, 10.922]], "Y": [[3.88, 6.398, 0.601], [2.644, 3.934, 8.866], [3.802, 10.234, 2.246], [7.291, 0.38, 4.184], [0.736, 4.084, 5.877], [1.253, 7.427, 3.389], [1.422, 7.67, 7.962], [7.24, 5.697, 6.75], [3.816, 5.962, 6.379], [0.387, 0.254, 5.336], [6.734, 2.059, 8.223]]}}, "structure_relaxed_by_dft": {"cubic_cell_side_angstrom": 10.895, "positions_angstrom": {"B": [[9.033, 3.189, 3.407], [1.897, 9.04, 10.875], [5.174, 4.569, 9.39], [7.041, 8.837, 7.1], [3.888, 7.205, 3.812]], "O": [[8.154, 2.554, 4.269], [10.252, 8.015, 7.77], [9.592, 1.083, 0.25], [5.264, 6.978, 10.053], [10.024, 10.508, 6.811], [8.187, 9.571, 0.071], [6.198, 7.771, 7.496], [0.08, 3.361, 0.089], [10.546, 5.759, 10.202], [3.27, 8.289, 3.125], [7.909, 3.623, 6.826], [10.165, 2.342, 6.032], [4.258, 4.44, 10.382], [1.781, 9.338, 6.377], [0.93, 8.139, 10.37], [2.2, 5.982, 9.892], [0.167, 6.065, 4.701], [5.349, 9.448, 9.243], [0.785, 1.71, 1.826], [6.454, 4.006, 9.593], [4.42, 9.96, 6.397], [10.332, 9.792, 1.372], [9.704, 4.225, 3.998], [0.437, 3.91, 8.364], [4.08, 0.273, 10.797], [3.709, 7.645, 7.953], [4.794, 3.886, 2.927], [10.573, 8.875, 3.831], [2.597, 0.917, 6.348], [2.861, 10.377, 8.547], [2.356, 1.933, 9.569], [10.063, 10.113, 9.382], [7.993, 5.326, 0.47], [6.802, 9.283, 5.796], [3.041, 8.589, 0.53], [4.784, 6.446, 2.859], [7.058, 5.204, 2.87], [8.911, 3.746, 9.512], [9.592, 0.343, 3.726], [5.315, 10.023, 3.873], [8.445, 6.334, 5.191], [4.756, 1.987, 7.506], [1.901, 10.855, 3.429], [9.256, 2.818, 2.131], [4.503, 2.083, 4.858], [2.885, 3.527, 6.498], [6.562, 0.787, 9.904], [1.785, 5.756, 7.018], [7.113, 7.512, 1.505], [1.653, 10.407, 10.77], [4.718, 7.68, 5.002], [7.883, 6.055, 8.732], [4.85, 4.915, 8.101], [2.902, 6.305, 4.358], [7.96, 9.328, 7.916], [5.86, 9.802, 0.981], [1.368, 2.419, 4.321], [1.426, 6.386, 1.431], [7.621, 1.178, 6.284], [9.304, 6.423, 2.617], [5.612, 5.138, 5.144], [5.948, 1.432, 2.77], [3.355, 1.769, 2.48], [8.051, 9.605, 2.687]], "Si": [[2.935, 10.3, 6.932], [5.079, 7.919, 8.772], [3.728, 2.149, 6.283], [10.466, 4.173, 9.676], [1.81, 1.547, 3.054], [10.368, 2.24, 1.08], [5.23, 9.186, 5.234], [5.558, 10.566, 10.38], [4.716, 2.307, 3.247], [0.957, 6.509, 10.794], [9.738, 9.854, 2.901], [8.571, 2.456, 5.919], [7.891, 6.13, 1.839], [9.611, 9.463, 7.93], [7.817, 4.924, 9.814], [2.698, 0.434, 9.873], [9.552, 5.862, 4.168], [5.578, 5.162, 3.538], [7.3, 9.088, 1.311], [9.614, 10.376, 10.887]], "Y": [[3.845, 6.372, 0.622], [2.621, 3.949, 8.818], [3.777, 10.189, 2.217], [7.254, 0.389, 4.164], [0.746, 4.07, 5.838], [1.239, 7.421, 3.383], [1.402, 7.631, 7.933], [7.205, 5.676, 6.74], [3.804, 5.938, 6.346], [0.385, 0.249, 5.316], [6.745, 2.051, 8.218]]}}, "run_times": ["melt and quench on the learned potential PET-MAD-S 1.6 (with VASP's single points, to correct its pressure), 6 runs (100 to 103 atoms): 4,275 to 7,660 s each on 4 vCPUs (AMD EPYC).", "r²SCAN+rVV10 relaxation in VASP, 6 runs (100 to 103 atoms): 243 to 748 s each on 16 vCPUs (AMD EPYC, Intel Xeon).", "r²SCAN response to a field in VASP, 4 runs (100 to 103 atoms): 1,514 to 2,428 s each on 16 vCPUs (AMD EPYC).", "r²SCAN+rVV10 force constants in VASP, 4 runs (100 to 103 atoms): 514 to 648 s each on 16 vCPUs (AMD EPYC).", "r²SCAN+rVV10 elastic constants in VASP, 6 runs (100 to 103 atoms): 667 to 1,848 s each on 16 vCPUs (AMD EPYC, Intel Xeon).", "HSE06 levels in VASP, 4 runs (100 to 103 atoms): 134 to 267 s each on 16 vCPUs (AMD EPYC, Intel Xeon).", "r²SCAN optical spectrum in VASP, 4 runs (100 to 103 atoms): 650 to 1,662 s each on 16 vCPUs (AMD EPYC, Intel Xeon)."]}